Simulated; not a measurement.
{"material": "amorphous SiO₂/largely crystalline HfO₂ with an oxide layer of 75% Al and 25% Gd", "family": "dipole layers between amorphous silica and largely crystalline hafnia", "design": {"dopant": "Al", "codopant": "Gd", "share": 25}, "added_cations_1e14_per_cm2": {"Al": 5.44, "Gd": 1.81}, "method": "Learned potentials made this structure. NEP89 quenched the two films, and PET-MAD relaxed them, and then, with every mass set to 25 u, melted the middle of the stack at 5000 K, held it at 3200 K for 4.5 ps, cooled it to 1400 K in 9 ps and then to 100 K, and relaxed it. r²SCAN in VASP at 420 eV (PAW, Γ point, dipole correction) then relaxed it for up to 12 steps, towards 0.12 eV/Å. Atoms tagged 0 stayed where the potentials put them, and those tagged 2 moved as one body. A threshold shift is the vacuum step of a blank, which is the same stack with a layer of HfO₂, less this stack's. The learned potential is poor for open 4f shells, so it melted Y in place of Gd, and only the DFT relaxation tells the two apart. There Gd is trivalent, with its 4f electrons held in the core, so their levels are left out of the gap. Our DFT code has no PAW file of Eu, Gd or Yb with 4f in the core, so VASP calculated these cells. The undoped ones are our DFT code's.", "check_against_measurements": "This method missed its check: for six elements, differences between mean shifts were 0.32 V off, where 0.25 was allowed and predicting no change gives 0.44. That supports a large change's direction, and not its size. The other quantities are unchecked. Measured with Al alone, in other stacks: +40 mV for each 10¹⁴/cm² (Suarez-Segovia et al., IEEE Electron Device Letters), and +0.12 V for 0.56 nm of its oxide (Zheng et al., IEEE Transactions on Electron Devices, 2022). Measured with Gd alone, in other stacks: about −0.35 V from a cap of unknown dose, though +0.11 V without the gate's silicon overlayer (Caraveo-Frescas et al., Applied Physics Letters, 2012).", "limits": "There is no silicon channel, gate metal or fixed charge, and the layer was put at the interface by hand. The potentials have no explicit long-range electrostatics. PET-MAD's energies favour large dipoles more than r²SCAN's do, so it probably exaggerates differences between layers. The slab's free faces can set its gap. The melt's height is fixed by an assumed volume for each oxide, which the added thickness mostly repeats.", "note": "This is one small glass. Its step scatters from glass to glass by 0.6 to 1.2 V, depending on the layer, so only the mean of many is a prediction. A state's shares are of its weight inside VASP's PAW spheres, and another division would give other shares.", "zero_of_the_shifts": "The blank only adds HfO₂ to HfO₂, which should shift nothing, yet its vacuum step lies 0.26 ± 0.05 V from that of the stack with no layer, for an unknown cause. So the zero of these shifts is unsure by about that much, and those from the blank were mostly more negative than the measured ones. This layer's mean shift is negative from the blank and positive from the stack with no layer, so the calculation doesn't show which way it moves a threshold.", "threshold_shift_of_all_cells_V": {"mean": -0.094, "standard_error": 0.076, "cells": 127, "mean_from_the_stack_with_no_layer": 0.171}, "r2SCAN": {"vacuum_step_hafnia_less_silica_eV": -2.741, "slab_gap_eV": 2.988, "highest_filled_state_shares": {"Si": 0.0, "O": 0.96, "Hf": 0.01, "Gd": 0.0, "Al": 0.02}, "lowest_empty_state_shares": {"Si": 0.0, "O": 0.14, "Hf": 0.86, "Gd": 0.0, "Al": 0.0}, "threshold_shift_V": 1.215, "largest_force_left_eV_per_angstrom": 0.214, "dopants": {"Al": {"effective_coordination_number": 4.13, "oxygen_bond_angstrom": 1.791, "share_of_its_oxygens_on_Si": 0.47, "share_of_its_oxygens_on_Hf": 0.42}, "Gd": {"effective_coordination_number": 5.41, "oxygen_bond_angstrom": 2.317, "share_of_its_oxygens_on_Si": 0.3, "share_of_its_oxygens_on_Hf": 0.6}}, "Si_O_Si_bridges": 42, "oxygens_on_one_Si": 12, "O_O_bonds": 0}, "structure_from_the_learned_potentials": {"cell_angstrom": [10.5, 10.5, 29.0], "elements": "Si Si O O Si O Si O Si Si O O O O O O Si O O Si O O Si O O O O O Si O O O O Si O O Si Si O O Si O Si Si O O Si Si O O O O O O Si O O O O O O O Si O O Si O Si Si O O Si O O O Hf Hf O Hf Hf O Hf Hf O O O O O O Hf O O O O O O O O O Hf Hf O O O Hf Hf O O O Hf O O O O Hf O Hf O O Hf Hf O Hf Hf Hf Hf O O O O O Hf O Hf O O O O O Hf O O O Hf O O Gd O O Al Gd O O Al Al O O O O O Al Al Al O", "tags": "10101111000111100010000110110000000110011110001110101001110001100001000111221222111212212211122122212112111212222121112212112121112222112121112211111111111111111111", "positions_angstrom": [[9.566, 1.676, 12.15], [3.743, 7.962, 6.34], [2.189, 7.893, 14.33], [6.683, 7.696, 8.235], [9.143, 7.997, 12.137], [1.284, 7.808, 9.688], [7.221, 10.258, 11.82], [2.712, 5.614, 9.384], [7.82, 4.75, 7.393], [2.595, 2.684, 7.669], [5.491, 1.182, 6.506], [1.586, 1.117, 14.92], [6.402, 4.913, 12.453], [6.109, 10.458, 13.059], [6.423, 9.887, 10.459], [7.615, 5.301, 8.911], [2.109, 6.927, 8.649], [10.08, 1.79, 8.506], [6.157, 6.782, 10.667], [6.416, 6.373, 9.119], [4.412, 10.348, 8.468], [3.906, 3.559, 7.988], [4.159, 0.345, 6.932], [10.423, 7.794, 13.041], [6.213, 7.434, 13.367], [9.396, 4.462, 7.229], [3.888, 4.898, 13.064], [4.438, 0.954, 10.92], [6.806, 7.455, 6.623], [1.114, 6.364, 7.517], [6.284, 1.548, 9.003], [2.072, 2.208, 9.105], [2.573, 7.153, 5.488], [4.028, 4.717, 9.109], [5.128, 5.672, 8.456], [0.176, 1.985, 10.995], [0.018, 8.795, 9.49], [6.64, 1.864, 7.437], [7.368, 5.939, 6.367], [9.034, 2.915, 13.0], [0.151, 0.442, 14.61], [9.526, 8.614, 10.721], [0.606, 7.912, 14.493], [9.496, 8.738, 6.695], [3.752, 9.564, 6.04], [1.523, 3.654, 6.996], [2.782, 2.079, 15.337], [0.706, 1.416, 9.586], [4.555, 4.163, 10.556], [0.493, 5.216, 5.3], [8.353, 6.589, 12.079], [6.892, 3.44, 7.16], [8.225, 0.97, 11.505], [9.544, 8.254, 8.256], [1.056, 6.641, 5.925], [8.063, 9.115, 12.659], [0.7, 10.275, 9.507], [10.314, 0.523, 13.042], [3.296, 7.754, 7.904], [2.926, 1.389, 6.779], [8.011, 1.134, 7.04], [0.17, 9.384, 15.107], [4.927, 4.116, 12.134], [10.473, 7.84, 5.743], [5.292, 7.533, 6.007], [9.605, 1.288, 7.012], [10.063, 10.273, 6.63], [5.329, 0.427, 9.725], [0.107, 3.94, 6.292], [7.954, 8.522, 6.153], [10.096, 2.412, 5.903], [6.728, 6.51, 12.17], [2.826, 4.189, 18.213], [8.321, 9.224, 19.636], [1.838, 4.039, 21.883], [8.558, 0.538, 23.265], [5.302, 2.192, 16.537], [4.556, 7.544, 21.69], [3.311, 0.54, 23.275], [5.972, 2.29, 22.164], [2.709, 9.294, 16.426], [1.661, 9.228, 18.143], [1.687, 2.474, 18.319], [9.808, 4.042, 21.679], [0.517, 2.417, 20.011], [9.807, 0.541, 21.683], [4.607, 2.294, 23.641], [5.712, 9.232, 19.924], [4.557, 0.544, 21.687], [0.724, 5.79, 22.165], [0.232, 4.283, 17.932], [8.632, 5.648, 18.95], [7.031, 1.917, 15.656], [9.806, 7.541, 21.68], [1.837, 7.542, 21.885], [5.479, 3.705, 17.923], [9.855, 2.293, 23.639], [7.415, 9.291, 23.689], [7.414, 5.786, 23.694], [6.969, 9.226, 17.989], [5.972, 9.29, 22.167], [3.074, 1.82, 16.956], [8.38, 0.2, 17.71], [2.164, 2.29, 23.7], [9.472, 7.568, 19.591], [9.514, 0.533, 19.412], [0.339, 7.396, 18.062], [2.165, 9.291, 23.699], [0.38, 9.189, 19.946], [3.309, 7.54, 23.276], [7.086, 0.54, 21.873], [4.557, 4.048, 21.689], [1.837, 0.54, 21.886], [3.178, 9.554, 19.367], [0.724, 2.29, 22.168], [5.619, 2.309, 20.134], [9.338, 6.072, 16.874], [5.616, 5.828, 19.806], [9.856, 9.286, 23.639], [8.561, 7.537, 23.266], [9.514, 3.956, 19.623], [7.414, 2.288, 23.688], [4.584, 0.592, 19.59], [4.396, 7.496, 19.571], [0.723, 9.29, 22.168], [1.749, 5.806, 18.644], [7.087, 4.04, 21.874], [10.49, 6.746, 15.446], [5.373, 7.8, 17.668], [8.54, 2.288, 19.416], [7.084, 7.538, 21.881], [3.309, 4.04, 23.276], [9.856, 5.788, 23.636], [8.56, 4.038, 23.264], [0.39, 5.808, 20.128], [0.701, 0.581, 18.125], [4.606, 5.791, 23.651], [4.262, 1.591, 14.859], [2.164, 5.791, 23.696], [4.401, 3.996, 19.61], [7.195, 9.56, 15.684], [7.962, 5.082, 15.897], [4.608, 9.293, 23.645], [5.97, 5.788, 22.172], [5.364, 2.661, 12.713], [5.59, 0.494, 17.816], [7.349, 3.548, 14.128], [3.178, 2.104, 19.584], [3.314, 10.401, 13.193], [8.09, 0.564, 16.012], [6.044, 5.567, 16.941], [4.107, 6.161, 15.929], [3.137, 5.863, 20.062], [4.577, 0.973, 12.686], [6.229, 8.991, 14.248], [8.183, 7.602, 17.522], [5.416, 4.029, 15.372], [9.556, 1.22, 15.448], [4.702, 8.772, 15.093], [2.564, 3.652, 15.162], [3.128, 9.375, 14.524], [3.861, 4.803, 14.801], [3.93, 7.859, 16.455], [2.913, 7.37, 18.034]]}, "structure_after_r2SCAN": {"cell_angstrom": [10.5, 10.5, 29.0], "elements": "Si Si O O Si O Si O Si Si O O O O O O Si O O Si O O Si O O O O O Si O O O O Si O O Si Si O O Si O Si Si O O Si Si O O O O O O Si O O O O O O O Si O O Si O Si Si O O Si O O O Hf Hf O Hf Hf O Hf Hf O O O O O O Hf O O O O O O O O O Hf Hf O O O Hf Hf O O O Hf O O O O Hf O Hf O O Hf Hf O Hf Hf Hf Hf O O O O O Hf O Hf O O O O O Hf O O O Hf O O Gd O O Al Gd O O Al Al O O O O O Al Al Al O", "tags": "10101111000111100010000110110000000110011110001110101001110001100001000111221222111212212211122122212112111212222121112212112121112222112121112211111111111111111111", "positions_angstrom": [[9.576, 1.582, 12.123], [3.743, 7.962, 6.34], [2.16, 7.713, 14.278], [6.683, 7.696, 8.235], [9.111, 7.975, 12.077], [1.274, 7.796, 9.695], [7.166, 10.217, 11.808], [2.718, 5.616, 9.398], [7.82, 4.75, 7.393], [2.595, 2.684, 7.669], [5.491, 1.182, 6.506], [1.441, 1.128, 14.821], [6.443, 4.825, 12.365], [6.037, 10.362, 13.045], [6.404, 9.862, 10.431], [7.615, 5.301, 8.911], [2.109, 6.927, 8.649], [10.08, 1.79, 8.506], [6.127, 6.772, 10.664], [6.416, 6.373, 9.119], [4.412, 10.348, 8.468], [3.906, 3.559, 7.988], [4.159, 0.345, 6.932], [10.39, 7.752, 12.98], [6.217, 7.274, 13.38], [9.396, 4.462, 7.229], [3.923, 4.81, 12.993], [4.437, 0.929, 10.935], [6.806, 7.455, 6.623], [1.114, 6.364, 7.517], [6.284, 1.548, 9.003], [2.072, 2.208, 9.105], [2.573, 7.153, 5.488], [4.028, 4.717, 9.109], [5.128, 5.672, 8.456], [0.175, 1.92, 10.982], [0.023, 8.792, 9.477], [6.64, 1.864, 7.437], [7.368, 5.939, 6.367], [9.135, 2.809, 13.038], [0.086, 0.311, 14.517], [9.513, 8.66, 10.707], [0.572, 7.782, 14.423], [9.496, 8.738, 6.695], [3.752, 9.564, 6.04], [1.523, 3.654, 6.996], [2.692, 2.029, 15.174], [0.718, 1.396, 9.561], [4.578, 4.096, 10.511], [0.493, 5.216, 5.3], [8.354, 6.551, 11.992], [6.892, 3.44, 7.16], [8.168, 0.945, 11.55], [9.544, 8.254, 8.256], [1.056, 6.641, 5.925], [7.992, 9.046, 12.633], [0.716, 10.262, 9.465], [10.284, 0.341, 12.943], [3.296, 7.754, 7.904], [2.926, 1.389, 6.779], [8.011, 1.134, 7.04], [0.202, 9.269, 15.067], [4.966, 4.027, 12.07], [10.473, 7.84, 5.743], [5.292, 7.533, 6.007], [9.605, 1.288, 7.012], [10.063, 10.273, 6.63], [5.32, 0.428, 9.718], [0.107, 3.94, 6.292], [7.954, 8.522, 6.153], [10.096, 2.412, 5.903], [6.736, 6.431, 12.124], [2.632, 4.033, 18.116], [8.178, 9.113, 19.515], [1.652, 3.901, 21.693], [8.372, 0.4, 23.075], [5.199, 2.078, 16.382], [4.371, 7.406, 21.5], [3.125, 0.402, 23.085], [5.786, 2.152, 21.974], [2.648, 9.207, 16.303], [1.538, 9.077, 17.951], [1.581, 2.289, 18.143], [9.623, 3.904, 21.489], [0.395, 2.324, 19.813], [9.622, 0.403, 21.493], [4.421, 2.156, 23.451], [5.558, 9.102, 19.791], [4.371, 0.406, 21.497], [0.539, 5.652, 21.975], [0.037, 4.254, 17.7], [8.458, 5.496, 18.817], [6.926, 1.759, 15.54], [9.62, 7.403, 21.49], [1.652, 7.404, 21.695], [5.332, 3.533, 17.814], [9.67, 2.155, 23.449], [7.23, 9.153, 23.499], [7.229, 5.648, 23.504], [6.868, 9.089, 17.86], [5.786, 9.152, 21.977], [3.013, 1.734, 16.786], [8.276, 0.07, 17.587], [1.979, 2.152, 23.51], [9.305, 7.451, 19.403], [9.391, 0.393, 19.252], [0.226, 7.283, 17.925], [1.98, 9.153, 23.509], [0.224, 9.066, 19.776], [3.124, 7.402, 23.087], [6.901, 0.402, 21.683], [4.371, 3.91, 21.499], [1.651, 0.402, 21.697], [3.041, 9.383, 19.2], [0.539, 2.152, 21.978], [5.439, 2.157, 19.97], [9.286, 5.892, 16.753], [5.437, 5.682, 19.595], [9.671, 9.148, 23.449], [8.375, 7.399, 23.076], [9.378, 3.834, 19.432], [7.228, 2.15, 23.498], [4.456, 0.428, 19.41], [4.228, 7.384, 19.398], [0.538, 9.152, 21.978], [1.612, 5.689, 18.492], [6.902, 3.902, 21.684], [10.416, 6.622, 15.348], [5.258, 7.713, 17.563], [8.431, 2.154, 19.252], [6.898, 7.4, 21.691], [3.124, 3.902, 23.086], [9.67, 5.65, 23.446], [8.374, 3.9, 23.074], [0.233, 5.66, 19.95], [0.593, 0.431, 17.963], [4.421, 5.653, 23.461], [4.161, 1.532, 14.653], [1.978, 5.653, 23.506], [4.232, 3.833, 19.439], [7.119, 9.391, 15.617], [7.9, 4.962, 15.779], [4.423, 9.155, 23.455], [5.784, 5.65, 21.982], [5.419, 2.583, 12.665], [5.481, 0.365, 17.67], [7.349, 3.432, 14.035], [3.028, 1.907, 19.394], [3.207, 10.3, 13.106], [7.973, 0.415, 15.897], [6.012, 5.449, 16.938], [4.09, 6.049, 15.846], [2.972, 5.764, 19.901], [4.511, 0.914, 12.712], [6.183, 8.858, 14.162], [8.091, 7.46, 17.464], [5.354, 3.896, 15.317], [9.438, 1.04, 15.327], [4.636, 8.661, 14.973], [2.502, 3.609, 15.042], [3.067, 9.23, 14.398], [3.842, 4.715, 14.715], [3.858, 7.741, 16.318], [2.783, 7.225, 17.847]]}, "run_times": ["melt and quench of 2 cells with the learned potential PET-MAD, 64 runs (164 atoms): 2,095 to 5,584 s each on 4 vCPUs (AMD EPYC, Intel Xeon).", "r²SCAN relaxation in VASP, 128 runs (164 atoms): 663 to 18,390 s each on 16 vCPUs (AMD EPYC, Intel Xeon).", "HSE06 single point in VASP, 4 runs (164 atoms): 1,049 to 1,639 s each on 16 vCPUs (AMD EPYC, Intel Xeon)."]}